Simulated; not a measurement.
{"formula": "Mg4PdGa2", "space_group": "Cmmm", "property": "optical response and colour of a metal", "method": {"name": "r²SCAN", "program": "dft", "known_error": "In our tests on 21 metals, its reflectance near 633 nm missed the measured one by 4 percentage points in the median, but by 19 to 28 in copper, TiN and AuAl₂, and in an earlier test by 38 in VN."}, "notes": ["The spectrum is that of independent particles, without local fields or spin–orbit coupling. The free electrons' damping isn't calculated, but taken as 0.1 eV. The transitions between bands are smeared by 0.1 eV, and their lifetimes, which would smooth peaks and dips, are left out.", "A reflectance is a flat surface's at normal incidence, and the colour is that of its mirror reflection in daylight. They and ε are means over polarisations. The film is free-standing and has that mean ε, and the sunlight is AM1.5G. The sphere is far smaller than the wavelength, and a value for a range is a mean over photon energy.", "The lowest plasmon is taken as the first energy at which ε₁ rises through zero with an ε₂ under 2, or under 5 if that zero is sharp. The strongest peak of energy loss can lie far higher. Over 8 eV ε₁ often grazes zero, so the plasmon can be many eV wide, and another zero could have counted. Its energy hasn't been tested against measurement."], "values": {"unscreened_plasma_energy_of_free_electrons_eV": 5.85, "least_unscreened_plasma_energy_over_polarisations_eV": 4.88, "polarisation_of_plasmon_and_onset": "along a", "lowest_plasmon_eV": 12.67, "interband_onset_eV": null, "reflectance_percent": {"450 nm": 66, "550 nm": 64, "633 nm": 69, "650 nm": 69}, "permittivity_at_633_nm": {"ε1": -13, "ε2": 19}, "interband_ε2": {"0.5 eV": 37, "0.75 eV": 35, "1 eV": 40, "1.25 eV": 42, "1.5 eV": 33, "2 eV": 17, "3 eV": 11, "5 eV": 4.4}, "plasmonic_quality_−ε1/ε2_at_633_nm": 0.72, "colour_CIELAB": {"L*": 84, "a*": 3, "b*": 0, "C*": 3}, "sunlight_absorbed_by_an_opaque_piece_percent": 31, "daylight_through_a_10_nm_film_percent": 24, "width_of_hyperbolic_range_eV": 0.0, "absorption_of_a_small_sphere_in_water_um2_per_um3": {"400 to 700 nm": 15, "700 to 1350 nm": 3.6}, "mean_interband_ε2_from_800_to_2500_nm": 38}, "structure": {"cell": {"a": 7.211, "b": 8.458, "c": 4.31}, "sites": [["Mg", "4e", 0.25, 0.25, 0], ["Mg", "4h", 0.2897, 0, 0.5], ["Pd", "2a", 0, 0, 0], ["Ga", "4j", 0, 0.2112, 0.5]], "relaxed_in": "r²SCAN", "starting_structure": "a calculated one from the Alexandria database"}, "ground_state": {"method": "r²SCAN", "program": "dft", "energy_above_hull_meV_per_atom": 39, "magnetic_order": "none"}, "notes_on_the_results": {"notes": ["The free electrons' plasma energy is 5.85 eV (7.1 along a, 4.9 along b and 5.3 along c). The plasmon is given for light polarised along a, where the crystal conducts best. With the transitions between bands, the lowest plasmon lies at 12.67 eV, where that polarisation's ε₁ rises through zero and ε₂, with the free electrons' part, is 0.48.", "Up to 8 eV, the mean ε₂ of the transitions between bands has a local peak of 42 at 1.2 eV. For light polarised along a, the ε₂ of the transitions between bands is already over 1 at 0.3 eV, the lowest energy that is looked at, so no onset is given. A clear window, in which it stays under 1 just above the plasmon, is looked for only where the plasmon lies under 5 eV.", "At 633 nm, by axis, ε is −20 + 15i along a, −15 + 25i along b and −4.8 + 16i along c. Depending on the polarisation, it reflects 79% along a, 70% along b and 57% along c, a contrast of 22 points.", "The absorption of a small sphere of it in water has no strong, clear peak between 0.5 and 5 eV, but rises to 113 μm² per μm³ by 5 eV. The sphere's plasmon needs ε₁ near −3.5 and a small ε₂.", "From 0.74 eV to 1.15 eV, ε₁ is negative for one polarisation and positive for another. But to count as hyperbolic it has to be larger in size than ε₂ in both, and no such range is 0.05 eV wide. Within that stretch it comes nearest at 0.96 eV, where ε is −35 + 42i along a, 8.3 + 49i along b and −4.6 + 36i along c."]}, "run_times": {"this_property": ["r²SCAN single point with independent-particle optics (7 atoms, 432 k-points, 87 bands, k·p interpolation between the k-points): 59 s on 4 vCPUs (AMD EPYC)."]}}